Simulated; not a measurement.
{"formula": "Rb2(OH)Br", "space_group": "P2_1/m", "property": "electric field gradients and quadrupole couplings", "method": {"name": "r²SCAN+rVV10", "program": "dft", "known_error": "In our tests on 74 crystals, 83 quadrupole couplings of various elements lay typically 10% from the measured ones, and within 25% four times in five, though small ones can be far off."}, "notes": ["The gradients are for atoms at rest. Vzz is the tensor's principal value of largest size. A coupling is the size of eQVzz/h, for the isotope's tabulated quadrupole moment Q (Stone, IAEA, INDC(NDS)-0833, 2021). A site's number counts its element's sites in the structure's order.", "Our tests had no ²H. Where water or a CH₃, NH₃ or NH₄ group turns, a measured coupling is an average, and can be far smaller.", "The remaining notes are on the crystal's structure and ground state.", "The gap in r²SCAN+rVV10 is typically 20 to 30% too narrow, by our tests."], "structure": {"cell": {"a": 6.848, "b": 4.43, "c": 8.845, "beta": 108.38}, "sites": [["Rb", "2e", 0.207, 0.25, 0.3831], ["Rb", "2e", 0.2175, 0.25, 0.9643], ["O", "2e", 0.808, 0.25, 0.8291], ["H", "2e", 0.6595, 0.25, 0.7886], ["Br", "2e", 0.6764, 0.25, 0.3016]], "relaxed_in": "r²SCAN+rVV10", "starting_structure": "a calculated one from the Materials Project"}, "values": {"sites": {"Rb1": {"Vzz_1e21_V_per_m2": 4.59, "asymmetry": 0.49, "isotope": "87Rb", "quadrupole_coupling_size_MHz": 14.8, "highest_NQR_line_MHz": 7.7}, "Rb2": {"Vzz_1e21_V_per_m2": 1.11, "asymmetry": 0.55, "isotope": "87Rb", "quadrupole_coupling_size_MHz": 3.6, "highest_NQR_line_MHz": 1.89}, "O": {"Vzz_1e21_V_per_m2": 14.4, "asymmetry": 0.06, "isotope": "17O", "quadrupole_coupling_size_MHz": 8.89, "highest_NQR_line_MHz": 2.67}, "H": {"Vzz_1e21_V_per_m2": 4.58, "asymmetry": 0.0, "isotope": "2H", "quadrupole_coupling_size_MHz": 0.316, "highest_NQR_line_MHz": 0.238}, "Br": {"Vzz_1e21_V_per_m2": -1.75, "asymmetry": 0.16, "Vzz_axis": "along b", "isotope": "79Br", "quadrupole_coupling_size_MHz": 13.0, "highest_NQR_line_MHz": 6.55}}}, "ground_state": {"method": "r²SCAN+rVV10", "program": "dft", "energy_above_hull_meV_per_atom": 9, "magnetic_order": "none"}, "notes_on_the_results": {"notes": ["By Löwdin's projections, Br's p orbital along the axis of Vzz holds 1.93 electrons, and the two across it 1.92 each on average. These counts move charge from anions to cations, so they compare only between sites with like neighbours, and to about 0.03 electron. In our tests an imbalance of under 0.2 electron followed the gradient poorly."]}, "run_times": {"this_property": ["r²SCAN+rVV10 single point with electric field gradients (10 atoms, 144 k-points): 14 s on 4 vCPUs (AMD EPYC).", "r²SCAN+rVV10 single point (10 atoms, 144 k-points): 18 s on 4 vCPUs (AMD EPYC).", "Together these used 2.1 vCPU-minutes."]}}